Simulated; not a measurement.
{"formula": "FrNiCoF6", "space_group": "Imma", "property": "phonon spectrum", "method": {"name": "harmonic phonons by finite displacements in r²SCAN+U", "program": "The DFT code for the forces and phonopy 4.13 for the interpolation, with our own scripts for the force constants and sums", "known_error": "In our tests of r²SCAN on magnetic insulators, mostly with a U, the highest optical frequency at Γ, without any longitudinal shift, was typically 1% from the measured one and at worst 35% (17 crystals), and the entropy, which lacks the spins' part, up to 22% too low (4)."}, "notes": ["The force constants are from frozen waves at 5 distinct wavevectors, on a superlattice that is at least 14 Å across.", "The LO–TO splitting is from Born charges and ε∞ found by perturbation theory with PBEsol+U, on the crystal as relaxed in PBEsol+U, with a U of 3.32 eV on Co and 6.2 eV on Ni, so the longitudinal modes and the highest frequency are less sure than the rest.", "The optical frequencies at Γ are without the shift of the longitudinal modes.", "The sums over the modes are given whether or not the crystal survives to each temperature, and leave out anharmonicity, thermal expansion and the spins' part.", "The forces are those of its calculated ferrimagnetic order at 0 K.", "An instability between the calculated wavevectors could be missed, as could a weak one to a uniform strain.", "The Debye temperature is that of a Debye spectrum with the same mean frequency, and can lie far from the usual one, which rests on the sound waves.", "The dispersion's lines are in the reciprocal axes of the conventional cell, and run from Γ up to the wave that doubles the primitive cell. A point with * is interpolated, which is least sure for the lowest branches, and can make a real mode imaginary. At ζ = 0 the longitudinal modes have their shift for that direction.", "Wavevectors q are in the reciprocal axes of the conventional cell.", "The vibrations are calculated without spin–orbit coupling, which can shift them with such heavy atoms.", "The remaining notes are on the crystal's structure and ground state.", "Nearly all the compounds of Fr from which the hull is built are copies of like elements' compounds, so a missing competing phase is likelier than usual.", "In our tests on five chlorides and bromides, the gap in r²SCAN with a U was up to 1.5 eV too narrow. We have tested no fluoride, whose gap may be several eV too narrow.", "r²SCAN+U can choose the wrong magnetic order, or give one to a crystal that really has none."], "caution": "Some of these results are doubtful; see the notes after them.", "values": {"has_imaginary_modes": null, "highest_frequency_cm-1": 595, "optical_frequencies_at_gamma_cm-1": [41, 41, 42, 45, 50, 51, 92, 103, 121, 121, 129, 135, 141, 143, 164, 166, 174, 178, 185, 188, 189, 196, 204, 207, 214, 224, 228, 232, 250, 259, 283, 289, 309, 320, 328, 334, 334, 363, 368, 369, 396, 415, 462, 476, 486, 501, 511, 518, 527, 543, 559], "highest_longitudinal_frequency_at_gamma_cm-1": 579, "frequencies_at_zone_boundary_cm-1": {"q = (0, 0, 1)": [17, 25, 35, 36, 42, 43, 43, 44, 98, 99, 105, 116, 124, 127, 130, 145, 150, 151, 157, 170, 171, 174, 179, 185, 192, 219, 230, 246, 251, 254, 259, 264, 270, 279, 281, 312, 315, 316, 323, 323, 332, 334, 382, 405, 425, 430, 455, 478, 482, 504, 547, 571, 573, 583], "q = (1/2, 1/2, 0)": [24, 24, 38, 38, 41, 41, 43, 43, 100, 100, 120, 120, 132, 132, 138, 138, 145, 145, 163, 163, 164, 164, 185, 185, 205, 205, 236, 236, 254, 254, 260, 260, 279, 279, 311, 311, 318, 318, 335, 335, 339, 339, 375, 375, 437, 437, 460, 460, 511, 511, 558, 558, 568, 568], "q = (0, 1/2, 1/2)": [28, 34, 38, 38, 41, 48, 64, 68, 76, 87, 92, 116, 122, 128, 131, 131, 143, 166, 174, 175, 175, 180, 181, 182, 194, 216, 223, 228, 230, 253, 269, 280, 285, 285, 285, 296, 311, 317, 318, 322, 356, 374, 378, 399, 423, 447, 459, 484, 500, 504, 520, 549, 566, 595], "q = (1/2, 0, 1/2)": [31, 33, 35, 39, 41, 50, 54, 66, 75, 88, 98, 120, 122, 122, 126, 132, 170, 170, 170, 172, 176, 178, 185, 186, 193, 206, 220, 221, 223, 245, 257, 266, 286, 291, 304, 306, 316, 319, 324, 326, 339, 363, 369, 385, 443, 446, 447, 479, 497, 522, 537, 561, 562, 573]}, "dispersion_cm-1": {"(ζ, 0, 0)": {"ζ = 0": [0, 0, 0, 41, 42, 45, 50, 51, 52, 92, 103, 121, 121, 129, 135, 141, 143, 164, 166, 174, 178, 185, 189, 196, 197, 207, 212, 214, 226, 228, 232, 250, 259, 283, 289, 309, 320, 328, 334, 363, 368, 369, 377, 396, 415, 476, 486, 493, 511, 518, 527, 535, 543, 559], "ζ = 1/2*": [30, 32, 37, 40, 41, 47, 61, 66, 76, 84, 93, 115, 122, 125, 132, 137, 138, 162, 170, 170, 174, 182, 190, 191, 193, 212, 219, 220, 227, 246, 256, 265, 276, 287, 304, 307, 316, 317, 320, 341, 350, 359, 370, 379, 437, 458, 465, 479, 479, 511, 545, 561, 567, 571], "ζ = 1": [17, 25, 35, 36, 42, 43, 43, 44, 98, 99, 105, 116, 124, 127, 130, 145, 150, 151, 157, 170, 171, 174, 179, 185, 192, 219, 230, 246, 251, 254, 259, 264, 270, 279, 281, 312, 315, 316, 323, 323, 332, 334, 382, 405, 425, 430, 455, 478, 482, 504, 547, 571, 573, 583]}, "(0, ζ, 0)": {"ζ = 0": [0, 0, 0, 41, 41, 42, 45, 51, 63, 92, 103, 121, 121, 129, 135, 141, 143, 164, 166, 174, 178, 185, 188, 196, 204, 206, 207, 214, 224, 228, 232, 250, 259, 283, 289, 309, 320, 328, 334, 334, 363, 368, 374, 396, 415, 462, 486, 497, 501, 511, 527, 543, 559, 579], "ζ = 1/2*": [27, 30, 37, 39, 40, 49, 62, 72, 80, 90, 98, 98, 116, 129, 138, 145, 146, 151, 156, 172, 177, 180, 188, 193, 207, 214, 218, 225, 230, 244, 260, 278, 279, 290, 293, 297, 309, 316, 324, 326, 352, 368, 378, 398, 421, 449, 461, 467, 489, 516, 544, 557, 567, 583], "ζ = 1": [17, 25, 35, 36, 42, 43, 43, 44, 98, 99, 105, 116, 124, 127, 130, 145, 150, 151, 157, 170, 171, 174, 179, 185, 192, 219, 230, 246, 251, 254, 259, 264, 270, 279, 281, 312, 315, 316, 323, 323, 332, 334, 382, 405, 425, 430, 455, 478, 482, 504, 547, 571, 573, 583]}, "(0, 0, ζ)": {"ζ = 0": [0, 0, 0, 41, 41, 42, 45, 50, 61, 92, 103, 121, 121, 129, 135, 141, 145, 164, 166, 174, 178, 188, 189, 196, 204, 205, 207, 214, 224, 228, 232, 250, 259, 283, 289, 309, 322, 328, 334, 334, 368, 369, 381, 399, 415, 462, 476, 501, 511, 518, 527, 543, 559, 560], "ζ = 1/2*": [22, 25, 39, 41, 41, 45, 53, 56, 81, 87, 95, 116, 127, 127, 132, 138, 146, 159, 165, 176, 178, 181, 186, 190, 212, 217, 218, 228, 230, 237, 242, 251, 280, 280, 286, 300, 313, 326, 328, 328, 352, 358, 379, 404, 422, 447, 459, 482, 490, 516, 545, 565, 566, 566], "ζ = 1": [17, 25, 35, 36, 42, 43, 43, 44, 98, 99, 105, 116, 124, 127, 130, 145, 150, 151, 157, 170, 171, 174, 179, 185, 192, 219, 230, 246, 251, 254, 259, 264, 270, 279, 281, 312, 315, 316, 323, 323, 332, 334, 382, 405, 425, 430, 455, 478, 482, 504, 547, 571, 573, 583]}}, "density_of_states": {"bin_width_cm-1": 40, "percent_of_modes": [7, 9, 7, 10, 12, 9, 7, 9, 7, 5, 2, 5, 4, 3, 4]}, "mean_frequency_cm-1": 249, "mean_frequency_by_element_cm-1": {"Fr": 40, "Ni": 239, "Co": 281, "F": 281}, "debye_temperature_of_the_mean_frequency_K": 478, "widest_gap_cm-1": 10, "branch_groups": [{"branches": 44, "range_cm-1": [0, 405], "kinetic_energy_percent": {"F": 63, "Fr": 14, "Ni": 13, "Co": 11}}, {"branches": 10, "range_cm-1": [415, 595], "kinetic_energy_percent": {"F": 84, "Co": 13}}], "zero_point_energy_meV_per_atom": 46.4, "vibrational_free_energy_meV_per_atom": {"50 K": 46, "100 K": 42, "200 K": 25, "298 K": 0, "600 K": -118, "1000 K": -332}, "vibrational_entropy_J_per_K_mol_atoms": {"50 K": 4.3, "100 K": 10.2, "200 K": 20.8, "298 K": 28.8, "600 K": 44.9, "1000 K": 57.3}, "isochoric_heat_capacity_J_per_K_mol_atoms": {"50 K": 5.9, "100 K": 11.8, "200 K": 18.6, "298 K": 21.5, "600 K": 24.0, "1000 K": 24.6}, "isochoric_specific_heat_at_298_K_J_per_g_K": 0.425, "mean_on_site_force_constant_N_per_m": {"Fr": 25, "Ni": 241, "Co": 353, "F": 113}, "rms_displacement_along_one_axis_at_298_K_Å": null, "rms_displacement_along_one_axis_at_0_K_Å": null, "rms_displacement_by_axis_at_298_K_Å": null}, "structure": {"cell": {"a": 7.336, "b": 7.313, "c": 10.282}, "sites": [["Fr", "4e", 0, 0.25, 0.6295], ["Ni", "4a", 0, 0, 0], ["Co", "4c", 0.25, 0.25, 0.25], ["F", "4e", 0, 0.25, 0.3183], ["F", "4e", 0, 0.25, 0.9296], ["F", "16j", 0.1956, 0.0619, 0.1292]], "relaxed_in": "r²SCAN+U (U = 2.4 eV on Ni and 2.3 eV on Co)", "starting_structure": "a guess, made by putting other elements into another crystal's structure, with its cell estimated from like compounds, by learned potentials and a fit to DFT's volumes"}, "ground_state": {"method": "r²SCAN+U", "program": "dft", "energy_above_hull_meV_per_atom": 0, "magnetic_order": "ferrimagnetic"}, "notes_on_the_results": {"notes": ["The zone's boundary is listed only where a wave doubles the cell. The softest mode there has 56% of its kinetic energy on F, 24% on Ni and 21% on Fr. F moves furthest.", "A mode at Γ or on the zone's boundary is too soft, beside the calculation's noise, to be sure of its frequency or that it's real, so the displacements are unsettled and may be far off, and the sums at 50 to 200 K are less sure than the rest."]}, "run_times": {"this_property": ["r²SCAN+U single point, 77 runs (spin-polarised): from 63 s (18 atoms, 128 k-points) to 19 min (36 atoms, 64 k-points) on 16 vCPUs, summing to 14 h.", "PBEsol+U single point, 5 runs (18 atoms, spin-polarised): from 28 s (3×3×3 k-mesh, light settings) to 2.0 min (5×5×5 k-mesh) on 4 vCPUs (Intel Xeon), summing to 5.1 min.", "PBEsol+U search for the lowest filling of the orbitals, 2 runs (18 atoms, 2×2×2 k-mesh, spin-polarised, light settings): 22 s to 7.5 min each on 4 vCPUs (Intel Xeon).", "PBEsol+U relaxation (18 atoms, 45 k-points, spin-polarised, 4 steps): 49 s on 16 vCPUs (Intel Xeon).", "PBEsol+U single point with band energies, 2 runs (18 atoms, 5×5×5 k-mesh, spin-polarised): 20 s (bands at 55 k-points) and 38 s (bands at 14 k-points) on 16 vCPUs.", "PBEsol+U DFPT permittivity and Born charges with their ground state (18 atoms, 72 k-points, 192-point k-mesh for the field's response in a reduced basis, spin-polarised): 7.8 min on 16 vCPUs (Intel Xeon).", "phonopy, phonon spectrum and thermal properties from given force constants (18 atoms): 9 s on 4 vCPUs (AMD EPYC).", "phonopy, phonon density of states from given force constants (18 atoms): 5 s on 4 vCPUs (AMD EPYC).", "phonopy, phonon dispersion from given force constants (18 atoms): 1 s on 4 vCPUs (AMD EPYC).", "Together these used 228 vCPU-hours."]}}